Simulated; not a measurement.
{"formula": "TiMnGaC", "space_group": "P-3m1", "property": "plasma frequency and Fermi velocity", "method": {"name": "r²SCAN", "program": "The DFT code and BoltzTraP2 26.3.1", "known_error": "In our tests on 28 metals, its plasma frequencies missed the measured ones by 13% in the median and were mostly too high, most of all in the magnets Fe and FeSn, at 1.7 and 2.6 times the measured."}, "notes": ["BoltzTraP2 interpolated the bands from 2114 irreducible k-points. The sums over the Fermi surface are at 300 K, without spin–orbit coupling. The plasma frequency is Drude's, unscreened. All electrons are taken to have one mean free path λ, which isn't calculated. Correlations that make electrons heavier are left out.", "These are the figures of the magnetic order that is given, and can change much with that order.", "The remaining notes are on the crystal's structure and ground state.", "r²SCAN can give a metal moments that are too large, or that the real one lacks, and can choose the wrong order."], "caution": "The crystal's structure or ground state is in some doubt; see the notes after the results.", "values": {"plasma_frequency_eV": 3.19, "rms_fermi_velocity_1e5_m_per_s": 4.37, "resistivity_times_mean_free_path_1e-16_ohm_m2": 22.4, "lowest_plasma_frequency_eV": 1.37, "highest_plasma_frequency_eV": 3.79, "resistivity_times_mean_free_path_along_best_axis_1e-16_ohm_m2": 16.1, "resistivity_times_mean_free_path_along_worst_axis_1e-16_ohm_m2": 99.8}, "structure": {"cell": {"a": 3.002, "c": 12.85}, "sites": [["Ti", "2d", "1/3", "2/3", 0.0902], ["Mn", "2d", "1/3", "2/3", 0.4203], ["Ga", "2d", "1/3", "2/3", 0.7399], ["C", "1a", 0, 0, 0], ["C", "1b", 0, 0, 0.5]], "relaxed_in": "r²SCAN", "starting_structure": "a calculated one from the Open Quantum Materials Database"}, "ground_state": {"method": "r²SCAN", "program": "dft", "energy_above_hull_meV_per_atom": 105, "magnetic_order": "antiferromagnetic", "kind_of_order_is_decided_in_this_method": false}, "notes_on_the_results": {"notes": ["The plasma frequency is 3.79 eV in the ab plane and 1.37 along c, with a root mean square of 3.19. On their own k-mesh, these sums have 0.26 states per eV and atom at the Fermi level.", "The resistivity times λ is 16.1 × 10⁻¹⁶ Ω m² in the ab plane and 99.8 along c, with a harmonic mean of 22.4.", "The remaining notes are on the crystal's structure and ground state.", "The magnetic order is undecided, since the lowest states are too close to rank with confidence."]}, "run_times": {"this_property": ["r²SCAN single point with band energies, 13 runs (16 atoms, 512 k-points, spin-polarised): from 30 s (bands at 320 k-points) to 66 s (bands at 418 k-points) on 16 vCPUs, summing to 9.4 min.", "BoltzTraP2, band interpolation and Boltzmann transport, 5 runs (16 atoms, 18 bands): from 7 s (54 irreducible k-points) to 31 s (2,114 irreducible k-points) on 4 vCPUs (Intel Xeon), summing to 71 s.", "Together these used 2.6 vCPU-hours."]}}